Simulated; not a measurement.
{"formula": "PbO", "space_group": "Pbcm", "property": "a calculation that gave no result", "of": {"calculation": "a search for hops corrected by DFT", "settings": {"ion": "Pb", "by": "interstitial", "directions": 1}}, "method": {"name": "a search for hops corrected by DFT, for the crystal as relaxed in r²SCAN+rVV10", "program": "UPET 0.3.1, and the DFT code"}, "notes": ["The remaining notes are on the crystal's structure and ground state.", "The gap in r²SCAN+rVV10 is typically 20 to 30% too narrow, by our tests.", "With spin–orbit coupling a gap in r²SCAN+rVV10 is usually too narrow, so it needn't be nearer the real one than the gap without."], "structure": {"cell": {"a": 5.93, "b": 5.509, "c": 4.706}, "sites": [["Pb", "4d", 0.2298, 0.0109, 0.25], ["O", "4d", 0.1329, 0.407, 0.25]], "relaxed_in": "r²SCAN+rVV10", "starting_structure": "a measured one from the Crystallography Open Database"}, "ground_state": {"method": "r²SCAN+rVV10", "program": "dft", "energy_above_hull_meV_per_atom": 0, "magnetic_order": "none"}, "notes_on_the_results": {"notes": ["No barrier is given for interstitial Pb, since DFT didn't settle the saddle in 10 steps from the learned potential's structure. The search ran in the learned potential PET-MAD, in a supercell of 64 atoms that repeats every 11.1 Å, with the crystal's lattice held. The interstitial is made by adding Pb²⁺, against a uniform background charge. As the potential relaxes it in this supercell, without DFT, the interstitial can rest in several forms. Form A is spread out, with 3 Pb atoms off their sites in place of 2, whose sites span 3.72 Å. Form B, which is 0.06 eV higher, is a pair of Pb atoms 2.87 Å apart that share one Pb site. Form C, which is 0.07 eV higher, is at (0.55, 0.15, 0.25), with 1 O at 2.29 Å and 4 Pb at 2.87 to 3.11 Å. Form D, which is 0.19 eV higher, is at (0.48, 0.21, 0.07), with 3 O at 2.50 to 2.85 Å and 4 Pb at 2.82 to 2.96 Å. In r²SCAN+rVV10, form B is the lowest, and form A is 0.25 eV higher, form C is 0.26 eV higher and form D is 0.37 eV higher. Energies are counted from the interstitial's lowest form, and the potential's values, in the same supercell, are in brackets. Those values, all of the potential's other figures below and the lengths of the hops come from structures that the potential relaxed and DFT didn't. The potential's figures are counted from its own lowest form, which it puts 0.06 eV below the one that is lowest in r²SCAN+rVV10. The interstitial's hops calculated in r²SCAN+rVV10 are one from form B to form D, of 1.27 Å, with its saddle at 0.28 eV (0.18); one from form C to form D, of 0.94 Å, at 0.36 eV (0.18); one from form B to form A, of 1.18 Å along ⟨111⟩, at 0.54 eV (0.08). DFT's steps broke off before they had settled the saddle at 0.54 eV, so that energy is only the last step's, and is no result. The potential's own energies, on structures that it relaxed and DFT didn't, give 0.18 eV in this supercell. DFT has no energy for the saddle that limits the path, so none of its figures counts as a value. The potential's own figures are also in doubt, since the interstitial's forms shift against each other by 0.24 eV between supercells of 64 and 256 atoms. Within one search, any second potential only recalculates the energies, with no atom moved, and its figures aren't given here."]}, "run_times": {"this_calculation": ["The learned potential PET-MAD, relaxations and nudged elastic bands for an interstitial's hops, then single points of the smaller cell in PET-OMat (65 atoms, at least 7 paths, minima and saddles relaxed again with 257 atoms): 13 min on 16 vCPUs (AMD EPYC).", "The learned potential PET-MAD, finite-difference Hessian to precondition DFT's steps, 7 runs (65 atoms): 33 to 63 s each on 4 vCPUs, summing to 5.9 min.", "r²SCAN+rVV10 single point, 26 runs (65 atoms, 1 k-point, charged cell): 22 to 35 s each on 4 vCPUs (AMD EPYC), summing to 13 min.", "Together these used 4.7 vCPU-hours."]}}